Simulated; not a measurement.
{"step": "IrCl* → Ir* + Cl*", "covered_by": "Si*, 17 in the cell, or 16.5 a nm²", "face": "Ir(111)", "about": "Part of a network of reactions for the thermal atomic layer deposition of Ir on itself. The slab was cut from the crystal at rev-vdW-DF2's lattice (a = 3.859 Å), and is 11.1 Å thick, with its lowest 67% of atoms held. In rev-vdW-DF2's tests of this slab with Cl, CO and an adatom, a finer k-mesh than the energies' moved an energy of adsorption by up to 0.02 eV (1.0%), a wider cell (where the site was the same) by 0.05 eV (2.3%), and more held layers by 0.06 eV (2.9%), where the percentages are of those energies' mean size.", "method": "Plane-wave PAW DFT in our DFT code. rev-vdW-DF2 made the structures and vibrations, from starts that learned potentials proposed, and r²SCAN+rVV10, optB88-vdW and RPBE are single points on those structures. optB88-vdW is close kin to rev-vdW-DF2, so their agreement shows little. RPBE has no dispersion, so it binds large fragments too weakly, to the slab and to each other. A star marks what is adsorbed. Energies are electronic, with no zero-point energy unless they say so. PET-MAD ran with D3 dispersion. The slab is Ir96, with its lowest 64 atoms held, in a cell of 1.03 nm² by 30 Å, with a dipole correction. Its k-mesh is 2×2 shifted for structures and 3×3 shifted for energies, which are extrapolated from a Gaussian smearing of 0.2 eV. Each energy had a search for lower electronic states. rev-vdW-DF2's also tested for a magnet, and the other methods have spin only where it found one. In a bond or a structure the slab's atoms are marked (s) and the layer's (l), and z is from the slab's highest atom under the layer alone. Atoms count as bonded within 1.22 times the sum of their covalent radii plus 0.1 Å, and hollows of different stacking aren't told apart. Wavenumbers are with the slab held still, so by the reduced mass the stretch of a bond to one of its atoms is too low, by up to about half where that atom is much the lighter. The layer is held still too, so the stretch of a heavy atom's bond to one of its light atoms can be several times too low. The layer serves as the surface. Its atoms stay near their places in the lowest arrangement found in which all touch the slab, and none of the slab's moves by over about 1.8 Å. Each energy is taken against that layer alone. Whatever the equation names is added to the whole layer. Whether such a layer would form, or last at a process's temperature, isn't tested here. Each reactant and product is at its lowest found, in a cell of its own with the whole layer.", "the_layer_alone_in_rev-vdW-DF2": {"copies_by_their_bonds": {"Si to 3 Ir": 10, "Si to 2 Ir": 3, "Si to 1 Ir": 2, "no bond to the slab": 1, "Si to 4 Ir": 1}, "contacts_of_bonding_length_between_copies": {"Si–Si": 34}}, "search": "The learned potential PET-MAD began 18 scans and 40 guesses with the bonds half made, and refined the lowest. DFT tried 3 of its lowest paths, and a lower one may exist. Moves between sites are taken to be faster than the step.", "known_errors": ["Against 15 barriers of small molecules on Ru, Rh, Ir and NiAl, derived from measurements (three are those of functionals that match molecular beams, one of them RPBE), the mean absolute error was 0.41 eV (46% of the mean size) in rev-vdW-DF2, 0.50 (55%) in r²SCAN+rVV10, 0.35 (39%) in optB88-vdW and 0.16 (18%) in RPBE. On average rev-vdW-DF2 put the 7 from the gas 0.56 eV (77%) too low, the 5 splittings on the surface 0.29 eV (31%) too low and the 3 recombinations 0.28 eV (22%) too high. In rev-vdW-DF2, 29 differences between them of over 0.2 eV (0.87 on average) were 58% off, and 86% had the right sign. So rev-vdW-DF2 missed our pass mark (0.2 eV and 25%, with differences under 50% off and 85% right in sign). RPBE met it. Trends between faces are barely tested. No measured case had a halogen, a precursor or a large ligand, or was on Mo or a silicide.", "In all 26 whole reactions that were checked against tabulated enthalpies (of metal halides, carbonyls and RuO₄), all four methods put the way from the gaseous precursor to the film too far uphill, by a mean 1.6 to 1.9 eV a molecule (47% to 57% of the mean size). Their spread doesn't show this error, and how it's shared among the steps is unknown.", "That check is of clean faces. Among spectators only two values were checked, water's binding among O on Ru and CO's barrier to burning among O on Rh (with 0.44 of a layer, against the measured 0.5), and the mean absolute error was 0.18 eV (20% of the mean size) in rev-vdW-DF2, 0.33 (37%) in r²SCAN+rVV10, 0.18 (21%) in optB88-vdW and 0.27 (30%) in RPBE. These are too few for a pass.", "A lower arrangement may exist. A fragment that is no step's reactant has seldom had such a start.", "Of 161 random states and tops on covered faces, a search twice as long from another seed found one lower by over 0.1 eV for 29 (18%), by 1.12 eV at most, and only a higher one for 25. It found one for 1 of the 2 that had none.", "In 14 random cases with no spin in the narrower cells, VASP's r²SCAN+rVV10 gave the saddles' heights over their two ends within 0.008 eV of this program's on average (1.0% of their mean size), and 0.04 eV at worst."], "outcome": "The top is a saddle that was converged on DFT's forces, with a negative curvature along its mode. DFT relaxations from its two sides gave the structures before and after it. Those could stop at 0.05 eV/Å, so either may be a shelf and no true minimum.", "top_above_the_reactants_eV": {"covered": {"r²SCAN+rVV10": 0.67, "optB88-vdW": 0.67, "RPBE": 0.4}, "clean": {"rev-vdW-DF2": 1.1, "r²SCAN+rVV10": 1.14, "optB88-vdW": 1.09, "RPBE": 1.41}}, "top_above_the_products_eV": {"covered": {"r²SCAN+rVV10": 1.1, "optB88-vdW": 1.24, "RPBE": 0.97}, "clean": {"rev-vdW-DF2": 0.24, "r²SCAN+rVV10": 0.29, "optB88-vdW": 0.18, "RPBE": 0.16}}, "reaction_energy_eV": {"covered": {"rev-vdW-DF2": -0.56, "optB88-vdW": -0.57, "RPBE": -0.57, "signs": "agree"}, "clean": {"rev-vdW-DF2": 0.87, "r²SCAN+rVV10": 0.85, "optB88-vdW": 0.91, "RPBE": 1.25}}, "rise_of_the_top_from_the_clean_face_eV": {"rev-vdW-DF2": -2.42, "r²SCAN+rVV10": -2.49, "optB88-vdW": -2.2, "RPBE": -2.82, "range": "0.62 eV, 25% of their mean size (0.29 eV without RPBE)", "signs": "agree"}, "rates": {"about": "By transition-state theory, at kT/h over the highest in free energy of the top and the two sides, with no tunnelling, diffusion or count of equivalent paths. Where two fragments meet, a constant is per site, and is to be multiplied by both coverages. The adsorbate's atoms vibrate harmonically on a rigid slab, with imaginary modes and those under 50 cm⁻¹ raised to that, which understates the entropy of what is loosely bound. They leave out the layer's own vibrations and the entropy of its arrangements.", "°C": [200, 300, 400], "forward": {"rev-vdW-DF2_zero_point_change_to_the_top_eV": -0.01, "rev-vdW-DF2_prefactor_over_the_top_at_300_°C_per_s": "1.8e+12", "log10_rate_constant_per_s": {"rev-vdW-DF2": [7.8, 8.6, 9.2], "r²SCAN+rVV10": [5.2, 6.5, 7.4], "optB88-vdW": [5.3, 6.5, 7.4], "RPBE": [8.2, 8.9, 9.4], "range": [3.0, 2.4, 2.0], "range_without_RPBE": [2.6, 2.1, 1.8]}}, "backward": {"rev-vdW-DF2_zero_point_change_to_the_top_eV": -0.01, "rev-vdW-DF2_prefactor_over_the_top_at_300_°C_per_s": "2.5e+12", "log10_rate_constant_per_s": {"rev-vdW-DF2": [2.0, 3.8, 5.1], "r²SCAN+rVV10": [0.8, 2.8, 4.3], "optB88-vdW": [-0.7, 1.6, 3.2], "RPBE": [2.2, 4.0, 5.2], "range": [2.9, 2.4, 2.0], "range_without_RPBE": [2.7, 2.2, 1.9]}}}, "in_rev-vdW-DF2": {"apart": {"IrCl*": "Ir to 1 Ir and 3 Si", "Ir*": "Ir to 5 Si", "Cl*": "Cl to 1 Si"}, "along_the_path": {"before": {"eV_against_the_top_on_the_structures_mesh": -0.12, "parting_Ir1–Cl2_Å": 2.33, "bonded": "Ir to 5 Si"}, "top": {"eV_against_the_top_on_the_structures_mesh": 0.0, "parting_Ir1–Cl2_Å": 2.45, "bonded": "Ir to 5 Si"}, "after": {"eV_against_the_top_on_the_structures_mesh": -0.37, "parting_Ir1–Cl2_Å": 3.96, "bonded": "Ir to 5 Si; Cl to 1 Si"}}, "at_the_top": {"bonds_to_the_slab_Å": {"Ir1–Si(l)": [2.36, 2.36, 2.42, 2.46, 2.48]}, "own_bonds_Å": {"Ir1–Cl2": 2.45}, "bader_charge_e": -1.73, "bader_charges_e": {"Ir1": -1.22, "Cl2": -0.51}, "work_function_eV": {"the_layer_alone": 4.68, "with_it": 5.32}, "wavenumbers_cm-1": "39 71 110 127 143 244", "structure_Å": "Ir1 0.00 0.00 3.20; Cl2 1.82 -0.46 4.79; Si(l) 0.77 -1.78 1.69; Si(l) 1.60 0.71 1.63; Si(l) -1.68 -1.36 2.11; Si(l) 0.20 2.45 3.57; Si(l) -1.54 1.11 1.80"}}, "doubts": ["Some of these results are doubtful; see the notes after them."], "notes_on_the_results": {"doubts": ["IrCl* moves distant atoms of the slab or the layer by up to 0.48 Å, so its energy may include a change of the face itself.", "In rev-vdW-DF2 1 of 5 starts of IrCl* didn't stay as they were. The lowest of those moved an atom of the surface by 1.6 Å, 0.16 eV above the given state.", "Ir* moves an atom of the slab or the layer by 0.79 Å, so it doesn't simply lie on the face as that was cut.", "On a rigid slab the saddle has no imaginary mode, so its lowest one is left out of the rates.", "The top moves an atom of the slab or the layer by 0.86 Å, so it doesn't simply lie on the face as that was cut.", "The layer itself may not last. In rev-vdW-DF2 a structure of it in which a copy rose out of contact with the slab lay 0.70 eV lower, and was set aside."]}, "run_times": ["a search for a fragment's layers with the learned potential PET-MAD (114 atoms): 1,962 s on 16 vCPUs (AMD EPYC).", "anneals by molecular dynamics, and relaxations with a learned potential, and not DFT (113 atoms): 117 s on one shared H100.", "relaxations with a learned potential, and not DFT (113 atoms): 1 s on one shared H100.", "rev-vdW-DF2 relaxation of a slab in our DFT code, 5 runs (113 atoms): 109 to 304 s each on 16 vCPUs (AMD EPYC, Intel Xeon).", "rev-vdW-DF2 single point on a slab in our DFT code, with a search for lower electronic states, 4 runs (113 to 115 atoms): 60 to 1,056 s each on 16 vCPUs (AMD EPYC, Intel Xeon).", "a search for a fragment's poses with the learned potential PET-MAD (115 atoms): 358 s on 16 vCPUs (Intel Xeon).", "a search for a step's saddles with the learned potential PET-MAD (115 atoms): 1,773 s on 16 vCPUs (AMD EPYC).", "rev-vdW-DF2 search for a saddle and its ends in our DFT code, with the learned potential PET-MAD choosing the steps (115 atoms): 2,851 s on 16 vCPUs (Intel Xeon).", "r²SCAN+rVV10 single point on a slab in our DFT code, with a search for lower electronic states, 2 runs (113 to 115 atoms): 243 to 359 s each on 16 vCPUs (AMD EPYC).", "optB88-vdW single point on a slab in our DFT code, with a search for lower electronic states, 2 runs (113 to 115 atoms): 88 to 248 s each on 16 vCPUs (AMD EPYC, Intel Xeon).", "RPBE single point on a slab in our DFT code, with a search for lower electronic states, 2 runs (113 to 115 atoms): 75 to 229 s each on 16 vCPUs (AMD EPYC, Intel Xeon).", "rev-vdW-DF2 force constants of an adsorbate by finite differences in our DFT code (115 atoms): 789 s on 16 vCPUs (AMD EPYC)."]}